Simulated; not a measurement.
{"formula": "La4Ir2Au5", "space_group": "P2/m", "property": "plasma frequency and Fermi velocity", "method": {"name": "r²SCAN", "program": "The DFT code and BoltzTraP2 26.3.1", "known_error": "In our tests on 28 metals, its plasma frequencies missed the measured ones by 13% in the median and were mostly too high, most of all in the magnets Fe and FeSn, at 1.7 and 2.6 times the measured."}, "notes": ["BoltzTraP2 interpolated the bands from 4224 irreducible k-points. The sums over the Fermi surface are at 300 K, without spin–orbit coupling. The plasma frequency is Drude's, unscreened. All electrons are taken to have one mean free path λ, which isn't calculated. Correlations that make electrons heavier are left out."], "structure": {"cell": {"a": 7.397, "b": 4.008, "c": 9.101, "beta": 92.7}, "sites": [["La", "2m", 0.2596, 0, 0.6087], ["La", "2m", 0.2889, 0, 0.154], ["Ir", "2n", 0.4591, 0.5, 0.3583], ["Au", "1b", 0, 0.5, 0], ["Au", "2n", 0.0746, 0.5, 0.3553], ["Au", "2n", 0.343, 0.5, 0.8869]], "relaxed_in": "r²SCAN", "starting_structure": "a calculated one from the Alexandria database"}, "values": {"plasma_frequency_eV": 2.71, "rms_fermi_velocity_1e5_m_per_s": 3.81, "resistivity_times_mean_free_path_1e-16_ohm_m2": 28.3, "lowest_plasma_frequency_eV": 2.04, "highest_plasma_frequency_eV": 3.38, "resistivity_times_mean_free_path_along_best_axis_1e-16_ohm_m2": 21.8, "resistivity_times_mean_free_path_along_worst_axis_1e-16_ohm_m2": 39.4}, "ground_state": {"method": "r²SCAN", "program": "dft", "energy_above_hull_meV_per_atom": 57, "magnetic_order": "none"}, "notes_on_the_results": {"notes": ["The plasma frequency is 3.38 eV along b, 2.52 at 15° from [10−1] and 2.04 at 4° from [101], with a root mean square of 2.71. On their own k-mesh, these sums have 0.47 states per eV and atom at the Fermi level.", "The resistivity times λ is 21.8 × 10⁻¹⁶ Ω m² along b, 28.7 at 19° from [10−1] and 39.4 at 7° from [101], with a harmonic mean of 28.3."]}, "run_times": {"this_property": ["r²SCAN single point with band energies, 14 runs (11 atoms, 168 k-points): from 17 s (bands at 80 k-points) to 62 s (bands at 845 k-points) on 16 vCPUs, summing to 8.1 min.", "BoltzTraP2, band interpolation and Boltzmann transport, 4 runs (11 atoms, 8 bands): from 3 s (80 irreducible k-points) to 13 s (1,547 irreducible k-points) on 4 vCPUs (AMD EPYC), summing to 23 s.", "BoltzTraP2, band interpolation and Boltzmann transport (11 atoms, 8 bands, 4,224 irreducible k-points): 39 s on 32 vCPUs (AMD EPYC).", "Together these used 2.5 vCPU-hours."]}}